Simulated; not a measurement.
{"material": "amorphous SiO₂/largely crystalline HfO₂ with an oxide layer of 75% Eu and 25% Rb", "family": "dipole layers between amorphous silica and largely crystalline hafnia", "design": {"dopant": "Rb", "codopant": "Eu", "share": 75}, "added_cations_1e14_per_cm2": {"Eu": 5.44, "Rb": 1.81}, "method": "Learned potentials made this structure. NEP89 quenched the two films, and PET-MAD relaxed them, and then, with every mass set to 25 u, melted the middle of the stack at 5000 K, held it at 3200 K for 4.5 ps, cooled it to 1400 K in 9 ps and then to 100 K, and relaxed it. r²SCAN in VASP at 420 eV (PAW, Γ point, dipole correction) then relaxed it for up to 12 steps, towards 0.12 eV/Å. Atoms tagged 0 stayed where the potentials put them, and those tagged 2 moved as one body. A threshold shift is the vacuum step of a blank, which is the same stack with a layer of HfO₂, less this stack's. The learned potential is poor for open 4f shells, so it melted Y in place of Eu, and only the DFT relaxation tells the two apart. There Eu is trivalent, with its 4f electrons held in the core, so their levels are left out of the gap. Our DFT code has no PAW file of Eu, Gd or Yb with 4f in the core, so VASP calculated these cells. The undoped ones are our DFT code's.", "check_against_measurements": "This method missed its check: for six elements, differences between mean shifts were 0.32 V off, where 0.25 was allowed and predicting no change gives 0.44. That supports a large change's direction, and not its size. The other quantities are unchecked. No measured shift was compared for Eu. No measured shift was compared for Rb.", "limits": "There is no silicon channel, gate metal or fixed charge, and the layer was put at the interface by hand. The potentials have no explicit long-range electrostatics. PET-MAD's energies favour large dipoles more than r²SCAN's do, so it probably exaggerates differences between layers. The slab's free faces can set its gap. The melt's height is fixed by an assumed volume for each oxide, which the added thickness mostly repeats.", "note": "This is one small glass. Its step scatters from glass to glass by 0.6 to 1.2 V, depending on the layer, so only the mean of many is a prediction. A state's shares are of its weight inside VASP's PAW spheres, and another division would give other shares.", "zero_of_the_shifts": "The blank only adds HfO₂ to HfO₂, which should shift nothing, yet its vacuum step lies 0.26 ± 0.05 V from that of the stack with no layer, for an unknown cause. So the zero of these shifts is unsure by about that much, and those from the blank were mostly more negative than the measured ones.", "threshold_shift_of_all_cells_V": {"mean": -0.809, "standard_error": 0.083, "cells": 127, "mean_from_the_stack_with_no_layer": -0.547}, "r2SCAN": {"vacuum_step_hafnia_less_silica_eV": -1.2, "slab_gap_eV": 4.092, "highest_filled_state_shares": {"O": 0.88, "Si": 0.0, "Hf": 0.07, "Eu": 0.05, "Rb": 0.0}, "lowest_empty_state_shares": {"O": 0.15, "Si": 0.0, "Hf": 0.85, "Eu": 0.0, "Rb": 0.0}, "threshold_shift_V": -0.705, "largest_force_left_eV_per_angstrom": 0.093, "dopants": {"Eu": {"effective_coordination_number": 5.49, "oxygen_bond_angstrom": 2.297, "share_of_its_oxygens_on_Si": 0.34, "share_of_its_oxygens_on_Hf": 0.76}, "Rb": {"effective_coordination_number": 6.75, "oxygen_bond_angstrom": 3.07, "share_of_its_oxygens_on_Si": 0.54, "share_of_its_oxygens_on_Hf": 0.54}}, "Si_O_Si_bridges": 44, "oxygens_on_one_Si": 8, "O_O_bonds": 0}, "structure_from_the_learned_potentials": {"cell_angstrom": [10.5, 10.5, 30.0], "elements": "O O O O O Si O Si O O O O Si O Si O Si O Si O O O O Si O Si Si Si O Si O O O Si O Si Si O Si Si O O Si O O Si O Si O O O O O O O Si Si O O O O Si O O O O O O Si O O Si O Hf O O O O Hf Hf O O Hf O O Hf O O Hf O Hf O O O O O Hf O Hf O O O O O O O Hf O O O Hf Hf Hf O O Hf O Hf Hf O O O Hf Hf Hf O O O O O O Hf Hf Hf O O Hf O O O O O O Hf O Eu O Eu O O O Eu O O Rb O Rb Eu Eu Eu O O", "tags": "000101110101011001100000000101101110000000101101110011000101111110111101122221211211221121212222121122221221211221121212221111222112111211111212111111111111111111", "positions_angstrom": [[1.98, 3.914, 8.252], [7.871, 2.614, 8.37], [5.545, 5.747, 6.874], [3.731, 5.898, 10.067], [4.013, 0.08, 6.294], [1.642, 1.004, 12.365], [6.259, 5.093, 10.604], [1.29, 4.116, 11.94], [9.98, 6.447, 5.492], [6.415, 3.482, 12.683], [4.756, 4.007, 8.642], [5.583, 1.322, 11.445], [0.583, 4.335, 8.982], [6.773, 9.729, 10.482], [3.664, 7.419, 10.596], [0.914, 9.46, 9.232], [7.845, 2.907, 6.755], [1.732, 2.556, 11.927], [2.362, 10.024, 9.653], [8.814, 4.104, 6.234], [8.344, 1.584, 5.92], [6.611, 7.559, 8.551], [1.002, 4.284, 5.838], [5.262, 9.753, 6.91], [1.362, 9.98, 6.718], [8.335, 0.04, 6.442], [10.143, 5.045, 6.333], [9.234, 0.068, 11.548], [5.351, 8.254, 6.286], [7.279, 4.356, 11.642], [0.082, 0.532, 12.389], [2.798, 0.661, 8.546], [10.433, 4.184, 12.792], [6.445, 0.018, 11.913], [2.209, 0.482, 13.794], [9.176, 7.733, 6.131], [5.084, 4.227, 7.072], [10.095, 8.07, 7.427], [2.203, 3.553, 6.664], [0.196, 9.522, 7.783], [6.27, 3.27, 6.504], [4.989, 9.603, 8.497], [5.076, 2.632, 12.276], [9.394, 0.018, 7.697], [9.082, 0.965, 10.207], [4.761, 4.638, 10.115], [2.123, 1.965, 6.359], [2.929, 6.399, 13.274], [9.454, 8.995, 11.412], [8.294, 3.428, 10.811], [6.756, 10.362, 6.781], [8.835, 9.25, 5.513], [2.781, 7.453, 11.966], [5.718, 9.845, 13.175], [10.26, 2.956, 9.154], [2.582, 0.539, 6.946], [6.294, 7.138, 7.004], [5.186, 7.898, 10.727], [7.734, 7.048, 6.323], [8.096, 5.354, 12.612], [9.247, 4.558, 15.055], [9.411, 5.158, 13.583], [1.443, 5.687, 16.573], [4.29, 6.398, 14.066], [2.354, 0.112, 11.163], [10.331, 5.324, 7.935], [4.259, 3.533, 11.18], [0.969, 4.818, 10.486], [8.831, 2.445, 9.652], [4.383, 2.283, 13.655], [3.7, 4.014, 6.256], [5.94, 8.715, 9.536], [3.493, 2.017, 18.914], [1.759, 7.433, 22.98], [5.257, 0.75, 24.508], [0.009, 1.063, 22.681], [5.256, 3.557, 24.446], [8.785, 4.983, 20.709], [8.76, 2.182, 22.975], [5.448, 1.204, 18.681], [3.49, 9.347, 15.532], [1.757, 0.75, 24.503], [3.381, 3.511, 20.362], [5.336, 0.981, 16.781], [5.26, 8.81, 24.454], [5.26, 7.434, 22.984], [3.528, 7.677, 18.629], [2.013, 10.024, 20.05], [3.51, 10.098, 24.079], [1.81, 7.634, 20.888], [0.01, 10.1, 24.077], [6.76, 5.207, 19.128], [3.508, 1.064, 22.688], [8.759, 5.997, 24.505], [5.254, 5.996, 24.508], [7.013, 8.842, 22.503], [1.59, 1.142, 18.963], [0.008, 6.316, 22.686], [8.767, 1.459, 18.703], [5.255, 7.609, 20.84], [1.757, 5.996, 24.501], [3.508, 6.317, 22.685], [1.755, 3.557, 24.44], [7.008, 6.318, 22.692], [8.924, 2.166, 16.914], [3.502, 3.586, 22.49], [0.006, 4.846, 24.07], [4.968, 10.12, 19.959], [0.008, 8.837, 22.5], [0.042, 9.091, 14.723], [10.444, 3.876, 20.366], [3.505, 4.847, 24.072], [5.257, 2.182, 22.979], [8.762, 2.381, 20.689], [6.803, 7.856, 18.73], [7.01, 10.1, 24.084], [5.286, 2.722, 20.819], [1.757, 2.182, 22.972], [6.829, 9.008, 20.288], [1.762, 8.808, 24.449], [8.757, 3.558, 24.444], [0.004, 3.588, 22.487], [0.124, 7.129, 15.761], [5.265, 6.452, 18.678], [0.157, 8.926, 20.346], [8.697, 8.152, 20.748], [7.007, 3.591, 22.493], [7.009, 1.067, 22.694], [8.76, 8.809, 24.457], [1.425, 8.342, 16.765], [10.257, 4.957, 18.576], [7.007, 4.847, 24.076], [7.152, 3.755, 20.401], [3.525, 8.734, 20.354], [0.072, 7.618, 18.971], [8.763, 0.751, 24.505], [1.599, 9.994, 15.658], [1.703, 2.28, 20.833], [3.899, 4.993, 19.163], [7.309, 0.087, 19.134], [1.705, 4.797, 20.486], [3.517, 8.84, 22.498], [10.178, 0.049, 19.236], [8.76, 7.436, 22.985], [1.54, 0.973, 16.959], [0.48, 8.382, 12.751], [3.026, 8.537, 9.648], [10.385, 3.736, 16.76], [2.415, 4.978, 12.702], [5.197, 6.33, 16.779], [9.898, 6.702, 13.738], [4.652, 0.45, 14.729], [6.943, 2.58, 18.744], [0.162, 2.557, 18.783], [6.915, 7.487, 14.427], [1.862, 7.138, 14.245], [6.489, 3.768, 15.856], [1.724, 6.225, 18.831], [3.381, 7.211, 16.03], [8.666, 6.54, 18.874], [8.998, 6.872, 16.723], [7.934, 0.441, 12.446]]}, "structure_after_r2SCAN": {"cell_angstrom": [10.5, 10.5, 30.0], "elements": "O O O O O Si O Si O O O O Si O Si O Si O Si O O O O Si O Si Si Si O Si O O O Si O Si Si O Si Si O O Si O O Si O Si O O O O O O O Si Si O O O O Si O O O O O O Si O O Si O Hf O O O O Hf Hf O O Hf O O Hf O O Hf O Hf O O O O O Hf O Hf O O O O O O O Hf O O O Hf Hf Hf O O Hf O Hf Hf O O O Hf Hf Hf O O O O O O Hf Hf Hf O O Hf O O O O O O Hf O Eu O Eu O O O Eu O O Rb O Rb Eu Eu Eu O O", "tags": "000101110101011001100000000101101110000000101101110011000101111110111101122221211211221121212222121122221221211221121212221111222112111211111212111111111111111111", "positions_angstrom": [[1.98, 3.914, 8.252], [7.871, 2.614, 8.37], [5.545, 5.747, 6.874], [3.659, 5.911, 9.992], [4.013, 0.08, 6.294], [1.512, 1.027, 12.329], [6.165, 5.097, 10.594], [1.178, 4.14, 11.937], [9.98, 6.447, 5.492], [6.308, 3.435, 12.618], [4.756, 4.007, 8.642], [5.408, 1.309, 11.418], [0.583, 4.335, 8.982], [6.68, 9.747, 10.506], [3.63, 7.414, 10.566], [0.914, 9.46, 9.232], [7.845, 2.907, 6.755], [1.559, 2.57, 11.871], [2.354, 10.044, 9.661], [8.814, 4.104, 6.234], [8.344, 1.584, 5.92], [6.611, 7.559, 8.551], [1.002, 4.284, 5.838], [5.262, 9.753, 6.91], [1.362, 9.98, 6.718], [8.335, 0.04, 6.442], [10.143, 5.045, 6.333], [9.074, 0.072, 11.504], [5.351, 8.254, 6.286], [7.181, 4.34, 11.61], [-0.022, 0.479, 12.287], [2.798, 0.661, 8.546], [10.318, 4.244, 12.782], [6.322, 0.05, 11.917], [2.022, 0.566, 13.792], [9.176, 7.733, 6.131], [5.084, 4.227, 7.072], [10.095, 8.07, 7.427], [2.203, 3.553, 6.664], [0.196, 9.522, 7.783], [6.27, 3.27, 6.504], [4.989, 9.603, 8.497], [4.928, 2.641, 12.233], [9.394, 0.018, 7.697], [8.997, 0.977, 10.171], [4.677, 4.648, 10.095], [2.123, 1.965, 6.359], [2.816, 6.407, 13.241], [9.23, 8.994, 11.36], [8.251, 3.459, 10.793], [6.756, 10.362, 6.781], [8.835, 9.25, 5.513], [2.718, 7.427, 11.911], [5.613, 9.874, 13.187], [10.26, 2.956, 9.154], [2.582, 0.539, 6.946], [6.294, 7.138, 7.004], [5.163, 7.853, 10.714], [7.734, 7.048, 6.323], [7.95, 5.366, 12.579], [9.049, 4.641, 15.009], [9.265, 5.217, 13.537], [1.179, 5.794, 16.467], [4.168, 6.413, 14.045], [2.297, 0.128, 11.173], [10.331, 5.324, 7.935], [4.126, 3.557, 11.144], [0.914, 4.856, 10.481], [8.815, 2.472, 9.652], [4.189, 2.348, 13.598], [3.7, 4.014, 6.256], [5.92, 8.701, 9.542], [3.126, 2.166, 18.856], [1.407, 7.593, 22.892], [4.904, 0.91, 24.419], [-0.344, 1.223, 22.593], [4.904, 3.717, 24.357], [8.468, 5.106, 20.597], [8.408, 2.343, 22.887], [5.122, 1.386, 18.744], [3.219, 9.467, 15.544], [1.404, 0.91, 24.414], [3.028, 3.646, 20.293], [5.047, 1.122, 16.858], [4.908, 8.97, 24.366], [4.908, 7.594, 22.896], [3.239, 7.828, 18.557], [1.672, 10.125, 19.923], [3.158, 10.259, 23.991], [1.468, 7.781, 20.818], [-0.342, 10.261, 23.989], [6.391, 5.359, 19.152], [3.156, 1.224, 22.599], [8.407, 6.158, 24.417], [4.902, 6.156, 24.419], [6.661, 9.002, 22.414], [1.245, 1.265, 18.921], [-0.344, 6.476, 22.597], [8.428, 1.572, 18.648], [4.908, 7.751, 20.774], [1.405, 6.157, 24.412], [3.156, 6.477, 22.597], [1.403, 3.717, 24.352], [6.656, 6.478, 22.604], [8.618, 2.185, 16.833], [3.15, 3.747, 22.402], [-0.346, 5.006, 23.982], [4.616, 10.256, 19.927], [-0.344, 8.997, 22.411], [-0.095, 9.157, 14.592], [10.094, 3.994, 20.281], [3.153, 5.007, 23.983], [4.905, 2.342, 22.89], [8.428, 2.518, 20.646], [6.444, 8.029, 18.66], [6.658, 10.26, 23.995], [4.946, 2.823, 20.719], [1.405, 2.342, 22.883], [6.482, 9.143, 20.23], [1.41, 8.968, 24.361], [8.405, 3.718, 24.356], [-0.348, 3.748, 22.398], [-0.097, 7.231, 15.646], [4.941, 6.597, 18.676], [-0.194, 9.051, 20.274], [8.349, 8.288, 20.674], [6.655, 3.751, 22.404], [6.657, 1.228, 22.606], [8.408, 8.969, 24.369], [1.139, 8.454, 16.715], [9.946, 5.022, 18.439], [6.655, 5.008, 23.988], [6.833, 3.89, 20.342], [3.182, 8.871, 20.282], [-0.269, 7.777, 18.884], [8.411, 0.911, 24.416], [1.339, 10.1, 15.635], [1.36, 2.394, 20.764], [3.572, 5.143, 19.15], [6.959, 0.261, 19.168], [1.353, 4.891, 20.415], [3.165, 9.0, 22.409], [9.83, 0.178, 19.203], [8.408, 7.596, 22.897], [1.171, 1.133, 16.899], [0.41, 8.442, 12.596], [3.033, 8.571, 9.644], [10.236, 3.668, 16.64], [2.313, 4.964, 12.719], [5.005, 6.414, 16.787], [9.748, 6.761, 13.647], [4.498, 0.523, 14.759], [6.653, 2.741, 18.685], [-0.205, 2.638, 18.749], [6.763, 7.525, 14.357], [1.712, 7.162, 14.157], [6.247, 3.88, 15.815], [1.393, 6.349, 18.736], [3.164, 7.291, 16.005], [8.327, 6.664, 18.694], [8.732, 7.1, 16.536], [7.809, 0.528, 12.413]]}, "run_times": ["melt and quench of 2 cells with the learned potential PET-MAD, 64 runs (162 atoms): 2,958 to 5,435 s each on 4 vCPUs (AMD EPYC, Intel Xeon).", "r²SCAN relaxation in VASP, 127 runs (162 atoms): 1,085 to 6,194 s each on 16 vCPUs (AMD EPYC, Intel Xeon).", "HSE06 single point in VASP, 4 runs (162 atoms): 1,265 to 1,934 s each on 16 vCPUs (AMD EPYC, Intel Xeon)."]}